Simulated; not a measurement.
{"subject": "GaAs with C on 6.25% of the Ga sites (1.4×10²¹ cm⁻³)", "series": ["Dopants on 6.25% of the Ga sites of GaAs (1.4×10²¹ cm⁻³)", "C on Ga in GaAs"], "host": {"name": "GaAs", "space_group": "F-43m", "conventional_vectors_ang": {"a": [5.668, 0.0, 0.0], "b": [0.0, 5.668, 0.0], "c": [0.0, 0.0, 5.668]}, "about": "Its lattice was relaxed beforehand in our DFT code, with r²SCAN.", "conduction_edge_at": "Γ", "valence_edge_at": "Γ"}, "cell": {"about": "One neutral dopant in a periodic cell with the undoped lattice, so the dopants form an ordered array, all of them substitutional, with no pairs, clusters or compensating defects. It doesn't show whether so much can be dissolved, or how much of it would be active in a real sample. In particular, one neutral dopant can't form a negative DX centre by taking another's electron.", "formula": "Ga15As16C", "nearest_dopants_apart_ang": 9.8, "vectors_ang": [[-5.668, 5.668, 5.668], [5.668, -5.668, 5.668], [5.668, 5.668, -5.668]]}, "structure": {"method": "r²SCAN in VASP 6.6.1 (our patched build), on a k-mesh of 3×3×3, through Γ, with our own optimiser. PBEsol first relaxed 6 starts with no symmetry in a cell of 64 atoms: the dopant on its site, with its neighbours moved out or in, with a bond broken in either of two ways, and shaken. r²SCAN then relaxed the lowest few there, each with the symmetry that it nearly had, and the best once more with no symmetry and a bond stretched. The lowest, and up to three others that might be lower at this concentration, were then relaxed in this cell. A form with less symmetry is taken only if it's lower by about 0.03 eV. In r²SCAN, a dopant whose valence differs from the replaced atom's began with a moment, and unless one is given lost it, or was lower without it. A hybrid's own relaxation, which wasn't run, might trap a carrier that this leaves free.", "site": "Ga site, beside 4 As", "point_group": "-43m", "keeps_the_site's_symmetry": true, "dopant's_move_ang": 0.0, "bonds_ang": ["As 2.157", "As 2.157", "As 2.157", "As 2.157"], "the_replaced_atom's_bonds_ang": ["As 2.454", "As 2.454", "As 2.454", "As 2.454"], "atoms_near_the_dopant_ang": ["C 0.000 0.000 0.000", "As 1.246 -1.246 -1.246", "As -1.246 1.246 -1.246", "As -1.246 -1.246 1.246", "As 1.246 1.246 1.246", "Ga 0.029 -2.777 2.777", "Ga 0.029 2.777 -2.777", "Ga -2.777 0.029 2.777", "Ga 2.777 2.777 -0.029", "Ga 2.777 -0.029 2.777", "Ga -2.777 2.777 0.029", "Ga -0.029 2.777 2.777", "Ga -0.029 -2.777 -2.777", "Ga 2.777 0.029 -2.777", "Ga 2.777 -2.777 0.029", "Ga -2.777 -0.029 -2.777", "Ga -2.777 -2.777 -0.029"]}, "lattice_strain": {"method": "r²SCAN in VASP 6.6.1 (our patched build): the doped cell's stress, less the undoped cell's and corrected for the plane waves' cutoff and the forces left on its atoms, over the host's stiffness. This is the strain that would free the cell, to first order, averaged over the dopant's orientations. It includes the free carriers' own effect. The bands below are at the undoped lattice, and the gap's further change is the undoped host's under this strain, in r²SCAN.", "known_error": "Against measured lattices, for 17 dopants in Si, Ge, diamond, GaAs, GaSb and two oxides, the median error in the strain over the dopants' density was 0.25 Å³, or 9%, with every sign right, which passed our check. In those oxides, Nb's in SrTiO₃ was 1% too large, and Sn's in In₂O₃ 37% too small. It has no layered host.", "mean_linear_strain_percent": -0.837, "linear_strain_over_the_dopants'_density_ang3": -6.09, "gap's_further_change_eV": 0.201}, "bands": {"method": "Each method is a self-consistent run in VASP 6.6.1 (our patched build) on the structure above, with a Gaussian smearing of 0.08 eV and no spin–orbit coupling. Our own script unfolds its orbitals by projecting them on the host's Bloch states. A doped cell's band edge is where most of the weight of the host's edge state has gone, so the dopant's own states may lie in the gap beyond it. Where the dopant splits degenerate states, an edge or valley is the mean of those that fold onto one k-point of the cell. Changes are from the same cell with no dopant, and an edge's own shift is against the mean potential at the cores of the host's atoms beyond the dopant's neighbours. A share on an atom is that of the weight within all the atoms' spheres. Carriers count as free where over half of their orbital (or 35%, if that gives a whole number of them) lies on the host's few states nearest the edge, or nearly all on its nearest dozen, and the edge itself holds some. Two filled orbitals that share one such state evenly count as one. The plane waves reach 430 eV, with the PAW files As_GW, C_GW and Ga_d_GW. Levels are from the doped cell's valence edge, and their ranges are over the k-points that were run. The dopant's own are the states with over a quarter of their weight on it, within the energies that were looked at. For these levels, an edge that isn't well defined is taken as the undoped cell's, aligned by the potential at the cores, or, in a cell with no free carriers or partly filled band, as its lowest empty level, if that is higher.", "known_error": "Which of a dopant's carriers are bound, and its own levels, weren't checked against measurements, and one dopant in a cell can't be a mixture of charge states. Mo on 6.25% of In₂O₃'s In sites has no free electrons here in HSE06, though measured Mo-doped films have 2 to 5×10²⁰ cm⁻³. In our tests on F in ZnO and Al in Si, a cutoff of 620 eV with finer grids moved the meta-GGAs' change of gap, Fermi level and mass by at most 1%. For Al in 54 atoms of Si, a finer k-mesh moved HSE06's by 3%, 1% and under 1%. The array's shape matters. For 147 dopants in two shapes of cell, scaled to one concentration, r²SCAN's change of gap differed by a median of 0.012 eV (28% of it), and for one in ten by over 0.04 eV, or more than its own size. ", "HSE06, a screened hybrid": {"k_mesh": "2×2×2, shifted off Γ", "spin": "It was started with a moment, and the array's moments are all parallel. An edge's level is the two spins' mean.", "outcome": "The dopant mixes so strongly with the host's conduction band that its electrons are neither clearly free nor clearly bound, so they are given no number, Fermi level or mass.", "moment_bohr_magnetons": {"in_the_dopant's_sphere": 0.06, "in_its_neighbours'": 0.1}, "undoped_gap_eV": 1.3, "conduction_edge": {"note": "It isn't well defined, since the dopant spreads its weight over levels that lie well apart.", "split_in_the_majority_spin_between": [{"shift_eV": -0.916, "weight_percent": 55}, {"shift_eV": 0.716, "weight_percent": 37}]}, "valence_edge": {"shift_eV": -0.045, "weight_kept_percent": 93, "on_the_dopant_percent": 1.2, "minority_spin_over_majority_eV": 0.018}, "next_valleys": [{"band": "conduction", "at": "L", "from_the_edge_when_undoped_eV": 0.414, "change_eV": null}], "impurity_bands_in_the_gap": [{"spin": "majority", "range_at_its_few_k_points_eV": [0.43, 1.4], "on_the_dopant_percent": 19, "on_its_neighbours_percent": 34, "can_hold_electrons": 1}], "energies_looked_at_eV": [-0.9, 4.8], "notes": ["Its k-mesh is too coarse to give a wide band's mean level or filling, and may part one such band into several entries."]}, "r²SCAN, a meta-GGA": {"k_mesh": "6×6×6, shifted off Γ", "spin": "It was started with a moment, and lost it.", "outcome": "The dopant mixes so strongly with the host's conduction band that its electrons are neither clearly free nor clearly bound, so they are given no number, Fermi level or mass.", "conduction_edge": {"note": "It isn't well defined, since the dopant spreads its weight over levels that lie well apart.", "split_between": [{"shift_eV": -0.783, "weight_percent": 61}, {"shift_eV": 0.788, "weight_percent": 32}]}, "valence_edge": {"shift_eV": -0.057, "weight_kept_percent": 93, "on_the_dopant_percent": 1.1}, "next_valleys": [{"band": "conduction", "at": "L", "from_the_edge_when_undoped_eV": 0.411, "change_eV": null}], "notes": ["It may also have a state with a moment, as another method does. Their energies weren't compared."]}, "TASK, a meta-GGA made for band gaps": {"k_mesh": "6×6×6, shifted off Γ", "spin": "It was started with a moment, and the array's moments are all parallel. An edge's level is the two spins' mean.", "outcome": "The dopant mixes so strongly with the host's conduction band that its electrons are neither clearly free nor clearly bound, so they are given no number, Fermi level or mass.", "conduction_edge": {"note": "It isn't well defined, since the dopant spreads its weight over levels that lie well apart.", "split_in_the_majority_spin_between": [{"shift_eV": -1.018, "weight_percent": 51}, {"shift_eV": 0.703, "weight_percent": 43}]}, "valence_edge": {"shift_eV": -0.038, "weight_kept_percent": 94, "on_the_dopant_percent": 1.1, "minority_spin_over_majority_eV": 0.012}, "next_valleys": [{"band": "conduction", "at": "L", "from_the_edge_when_undoped_eV": 0.34, "change_eV": null}], "impurity_bands_in_the_gap": [{"spin": "majority", "mean_eV": 1.28, "range_eV": [0.56, 1.46], "filled_percent": 64, "on_the_dopant_percent": 19, "on_its_neighbours_percent": 35, "can_hold_electrons": 1}, {"spin": "minority", "mean_eV": 1.36, "range_eV": [0.63, 1.55], "filled_percent": 36, "on_the_dopant_percent": 19, "on_its_neighbours_percent": 34, "can_hold_electrons": 1}], "energies_looked_at_eV": [-0.9, 5.1]}, "LAK, a meta-GGA made for gaps and bonding": {"k_mesh": "6×6×6, shifted off Γ", "spin": "It was started with a moment, and the array's moments are all parallel. An edge's level is the two spins' mean.", "outcome": "The dopant mixes so strongly with the host's conduction band that its electrons are neither clearly free nor clearly bound, so they are given no number, Fermi level or mass.", "conduction_edge": {"note": "It isn't well defined, since the dopant spreads its weight over levels that lie well apart.", "split_in_the_majority_spin_between": [{"shift_eV": -0.943, "weight_percent": 52}, {"shift_eV": 0.614, "weight_percent": 40}]}, "valence_edge": {"shift_eV": -0.051, "weight_kept_percent": 93, "on_the_dopant_percent": 1.2, "minority_spin_over_majority_eV": 0.012}, "next_valleys": [{"band": "conduction", "at": "L", "from_the_edge_when_undoped_eV": 0.276, "change_eV": null}], "impurity_bands_in_the_gap": [{"spin": "majority", "mean_eV": 1.2, "range_eV": [0.51, 1.38], "filled_percent": 65, "on_the_dopant_percent": 18, "on_its_neighbours_percent": 34, "can_hold_electrons": 1}, {"spin": "minority", "mean_eV": 1.3, "range_eV": [0.59, 1.49], "filled_percent": 35, "on_the_dopant_percent": 18, "on_its_neighbours_percent": 33, "can_hold_electrons": 1}], "energies_looked_at_eV": [-1.2, 5.0]}}, "run_times": ["PBEsol relaxation of a doped cell in VASP, 6 runs (64 atoms): 258 to 586 s each on 8 vCPUs (AMD EPYC, Intel Xeon).", "r²SCAN relaxation of a doped cell in VASP, 3 runs (64 atoms): 1,050 to 12,710 s each on 32 vCPUs (AMD EPYC, Intel Xeon).", "r²SCAN relaxation of a doped cell in VASP (32 atoms): 775 s on 8 vCPUs (AMD EPYC).", "r²SCAN bands of the doped cell in VASP (32 atoms): 714 s on 16 vCPUs (AMD EPYC).", "r²SCAN relaxation of a doped cell in VASP (32 atoms): 443 s on 16 vCPUs (AMD EPYC).", "r²SCAN stress of the doped cell in VASP (32 atoms): 1,943 s on 16 vCPUs (AMD EPYC).", "r²SCAN stress of the undoped cell in VASP (32 atoms): 564 s on 16 vCPUs (Intel Xeon).", "r²SCAN bands of the doped cell in VASP (32 atoms): 536 s on 32 vCPUs (AMD EPYC).", "r²SCAN bands of the undoped cell in VASP (32 atoms): 415 s on 32 vCPUs (AMD EPYC).", "TASK bands of the doped cell in VASP (32 atoms): 415 s on 32 vCPUs (Intel Xeon).", "TASK bands of the undoped cell in VASP (32 atoms): 639 s on 32 vCPUs (AMD EPYC).", "LAK bands of the doped cell in VASP (32 atoms): 654 s on 32 vCPUs (AMD EPYC).", "LAK bands of the undoped cell in VASP (32 atoms): 576 s on 32 vCPUs (AMD EPYC).", "HSE06 bands of the doped cell in VASP (32 atoms): 2,884 s on 32 vCPUs (AMD EPYC).", "HSE06 bands of the undoped cell in VASP (32 atoms): 1,080 s on 32 vCPUs (AMD EPYC)."]}